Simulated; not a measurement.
{"material": "amorphous Sb₃₇Ge₂₃Te₄₀", "nominal_atomic_percent": {"Ge": 23.0, "Sb": 37.0, "Te": 40.0}, "how_its_cells_were_made": "A learned potential (a NEP) cooled 6 melts of about 99 atoms (starting temperature 1200 K) at 0.7 K/ps, under 0.3 GPa, and another, PET-MAD, annealed them. VASP, in r²SCAN+rVV10 without spin, then relaxed each glass's atoms and volume at 0 K. The melts were cooled under a load, which was chosen to bring six trial glasses near their measured densities. So fast a quench leaves more disorder than a real glass has, and the composition may really crystallise or unmix.", "cell": "Number 2 of 6. One cell's values scatter about the glass's.", "atoms_in_the_cell": {"Ge": 23, "Sb": 36, "Te": 39}, "structure": {"method": "A learned potential's quench, last relaxed in r²SCAN+rVV10 by our DFT code.", "cubic_cell_side_angstrom": 14.662, "positions_angstrom": {"Ge": [[11.21, 1.01, 12.45], [9.18, 14.06, 0.71], [9.13, 8.63, 12.48], [13.94, 5.8, 10.19], [8.72, 12.69, 11.7], [7.34, 8.07, 8.27], [11.04, 12.84, 3.37], [10.94, 7.24, 14.03], [11.07, 10.15, 11.94], [11.57, 9.53, 2.11], [8.29, 0.49, 3.8], [3.39, 4.8, 9.55], [11.69, 4.87, 13.37], [10.22, 6.35, 3.51], [13.69, 0.91, 12.47], [10.33, 13.54, 13.32], [1.18, 13.42, 1.02], [0.67, 7.58, 6.91], [7.51, 12.76, 3.77], [5.94, 2.63, 12.53], [3.79, 5.59, 11.97], [2.31, 11.26, 11.43], [6.15, 7.42, 4.92]], "Sb": [[12.84, 1.93, 8.99], [12.4, 2.89, 6.29], [5.12, 13.11, 14.49], [0.64, 3.46, 9.38], [14.34, 5.09, 13.46], [6.15, 1.65, 2.64], [7.85, 4.5, 11.85], [10.63, 0.72, 2.55], [2.4, 10.39, 8.57], [3.15, 10.24, 0.75], [0.89, 2.81, 12.2], [7.32, 13.32, 8.38], [1.99, 0.77, 7.87], [1.94, 10.38, 3.51], [7.41, 11.22, 6.04], [8.42, 8.5, 5.81], [2.22, 7.32, 4.42], [13.99, 6.32, 2.87], [10.05, 14.27, 7.66], [4.61, 10.51, 4.64], [5.74, 5.78, 8.14], [1.18, 12.88, 4.96], [7.59, 3.76, 9.03], [2.53, 0.41, 10.73], [14.6, 2.08, 3.31], [5.06, 5.66, 1.19], [6.93, 0.71, 0.01], [8.93, 4.37, 5.05], [7.22, 0.1, 10.95], [14.09, 14.13, 8.18], [11.8, 8.9, 8.54], [3.86, 3.77, 13.91], [4.14, 8.29, 6.49], [8.44, 1.57, 6.19], [6.09, 4.77, 5.38], [2.0, 7.55, 12.56]], "Te": [[13.04, 0.32, 5.23], [0.97, 4.35, 1.26], [6.17, 6.73, 12.24], [3.42, 4.68, 3.4], [0.3, 3.95, 5.51], [0.87, 11.19, 14.04], [9.79, 5.01, 7.68], [14.46, 13.45, 11.08], [4.09, 9.44, 12.27], [7.45, 10.77, 12.9], [1.94, 7.47, 9.28], [3.0, 0.3, 14.37], [4.39, 12.94, 10.95], [3.26, 12.81, 6.95], [14.61, 10.16, 7.06], [9.01, 11.65, 1.88], [13.2, 8.96, 10.95], [7.43, 4.08, 1.9], [2.31, 0.58, 3.74], [11.52, 4.68, 10.75], [5.87, 0.47, 6.72], [9.39, 7.66, 9.9], [11.97, 8.18, 4.46], [13.02, 6.36, 7.63], [12.01, 11.66, 13.85], [2.33, 7.52, 0.84], [5.82, 8.8, 2.68], [10.45, 11.78, 9.93], [4.69, 2.38, 10.12], [11.89, 4.53, 2.49], [13.27, 11.65, 2.77], [10.4, 11.98, 5.83], [5.79, 10.1, 8.73], [9.14, 7.41, 1.3], [13.69, 0.25, 0.36], [9.68, 1.52, 10.33], [5.08, 13.02, 2.76], [13.29, 8.06, 0.53], [10.38, 2.73, 14.23]]}}, "density": {"method": "The volume that VASP's r²SCAN+rVV10 gave after the learned potential's quench.", "known_error": "It was about 4% under the measured density in 32 chalcogenide glasses and films.", "g_per_cm3": 5.81}, "thermal_conductivity": {"method": "Calculated by the harmonic theory of Allen and Feldman, in r²SCAN+rVV10 without spin, by our plane-wave PAW DFT code. That relaxed the cell's atoms again at its volume, to 0.003 eV/Å, and found its force constants by perturbation theory, at 300 eV and Γ. They were interpolated to 4×4×4 wavevectors. The long-ranged forces of the Born charges are left out in this cell, where the filled and empty levels at that k-point, which may be a defect's, lie within 0.5 eV, and the levels there are smeared by 0.05 eV. A mode's diffusivity sums its couplings to the others by the heat flux, and we gave that sum's delta function a Gaussian's standard deviation of 0.3 meV, which is four spacings of the lower half of the modes. The modes have Bose–Einstein statistics, and the structure is frozen at every temperature. Anharmonicity, the long free paths of sound waves, any electrons' heat and a film's interfaces are left out.", "known_error": "It usually reads low, and it failed its check on changes. For about 35 chalcogenide glasses and films at room temperature, it gave a median of about 0.75 of the measured value, and 0.6 to 1.15 for eight in ten. Most bulk selenides read about 0.7, as did Ge₂Sb₂Te₅, the best-measured film, while one laboratory's films and two Te-rich glasses mostly read high. It followed the changes among bulk Ge–Ga–Se glasses, but among like tellurides it did worse than assuming none. Other temperatures are unchecked, and many such glasses soften or crystallise below 600 K.", "cautions": ["Some of these results are doubtful; see the notes after them."], "at_300_k_w_per_m_k": 0.165, "along_x_y_and_z_at_300_k_w_per_m_k": [0.147, 0.18, 0.167], "by_temperature_w_per_m_k": {"100 K": 0.155, "150 K": 0.161, "200 K": 0.163, "250 K": 0.164, "300 K": 0.165, "400 K": 0.165, "500 K": 0.166, "600 K": 0.166}, "notes_on_the_results": {"cautions": ["In this cell, some interpolated modes away from Γ are imaginary, and are left out."]}}, "run_times": ["r²SCAN+rVV10 relaxation, perturbation theory and Allen–Feldman sums in our DFT code (98 atoms): 1,072 s on 16 vCPUs (AMD EPYC)."]}